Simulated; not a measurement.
{"series": "Core levels after adsorption of CF on the metals, nitrides and oxides that meet in selective deposition", "what_changes": "the surface", "about": "These values are gathered from the members' own records, and the series may have further members that aren't given here. A pair of members is compared in the methods that have both. The methods disagree on it if two put it in opposite orders, each by more than any stated margin, and it's otherwise too close to tell if one is within that margin. Signs are counted likewise. A percentage is null where the mean size is within the margin. Agreement between methods doesn't show that they're right.", "quantities": [{"quantity": "C 1s binding energy from the Fermi level, in eV", "methods_and_checks": ["Plane-wave PAW DFT in VASP 6.6.1, as the difference of total energies with and without a core hole, corrected on a surface for the hole's periodic images. Each functional takes the same structure, which r²SCAN+rVV10 in our DFT code relaxed, mostly from a learned potential's proposal. Each element's binding energies are tied to one measured line, so the functionals' agreement on their size shows little, and it's their changes between members that test them. The runs have a frozen core, and on our test molecules r²SCAN's 2p shifts of Al, Si, P and S were on average 6 to 7% larger than all-electron PySCF's, by up to 0.6 eV, and some metals' were off by as large a share or more. A small shift whose initial- and final-state parts nearly cancel can be off by a larger one. A member with unlike atoms of an element gives the sort that its note names. Unless the quantity names an element, that atom can be of another element from one member to the next, as the one that binds comes first. Outside metals each face has its own zero, its vacuum level, so a change of binding energy between faces includes that of their potentials, and spectra wouldn't show it as it stands. Members can differ in their site and coverage, and their own records have the known errors."], "members": [{"member": "bare Cu(111)", "note": "1s of C in CF, bonded to F, and to 3 Cu of the surface; its sort is unchecked against measurements", "r²SCAN": 284.58, "RPBE": 284.64, "PBEsol": 284.9}, {"member": "bare Ru(0001)", "note": "1s of C in CF, bonded to F, and to 3 Ru of the surface; its sort is unchecked against measurements", "r²SCAN": 284.84, "RPBE": 284.88, "PBEsol": 285.09}, {"member": "Ru(0001), with a quarter layer of O in hcp hollows (2×2)", "note": "1s of C in CF, bonded to F, and to 3 Ru of the surface; its sort is unchecked against measurements", "r²SCAN": 284.92, "RPBE": 284.97, "PBEsol": 285.17}, {"member": "bare TiN(100)", "note": "1s of C in CF, bonded to F, and to N and 2 Ti of the surface; its sort is unchecked against measurements", "r²SCAN": 284.97, "RPBE": 284.92, "PBEsol": 285.12}], "agreement": {"margin": 0.1, "all methods": {"on_each_member's_sign": {"agree": 4, "disagree": 0}, "on_each_pair's_order": {"agree": 3, "disagree": 0, "too_close_to_tell": 3}}, "RPBE against r²SCAN": {"on_each_member's_sign": {"agree": 4, "disagree": 0}, "on_each_pair's_order": {"agree": 3, "disagree": 0, "too_close_to_tell": 3}, "mean_difference": 0.025, "mean_absolute_difference_as_percent_of_the_mean_size": 0.0, "mean_absolute_difference_in_changes_between_members_as_percent_of_their_mean_size": 27.2}, "PBEsol against r²SCAN": {"on_each_member's_sign": {"agree": 4, "disagree": 0}, "on_each_pair's_order": {"agree": 3, "disagree": 0, "too_close_to_tell": 3}, "mean_difference": 0.242, "mean_absolute_difference_as_percent_of_the_mean_size": 0.1, "mean_absolute_difference_in_changes_between_members_as_percent_of_their_mean_size": 40.8}}}, {"quantity": "F 1s binding energy from the Fermi level, in eV", "methods_and_checks": ["Plane-wave PAW DFT in VASP 6.6.1, as the difference of total energies with and without a core hole, corrected on a surface for the hole's periodic images. Each functional takes the same structure, which r²SCAN+rVV10 in our DFT code relaxed, mostly from a learned potential's proposal. Each element's binding energies are tied to one measured line, so the functionals' agreement on their size shows little, and it's their changes between members that test them. The runs have a frozen core, and on our test molecules r²SCAN's 2p shifts of Al, Si, P and S were on average 6 to 7% larger than all-electron PySCF's, by up to 0.6 eV, and some metals' were off by as large a share or more. A small shift whose initial- and final-state parts nearly cancel can be off by a larger one. A member with unlike atoms of an element gives the sort that its note names. Unless the quantity names an element, that atom can be of another element from one member to the next, as the one that binds comes first. Outside metals each face has its own zero, its vacuum level, so a change of binding energy between faces includes that of their potentials, and spectra wouldn't show it as it stands. Members can differ in their site and coverage, and their own records have the known errors."], "members": [{"member": "bare Cu(111)", "note": "1s of F in CF, bonded to C; its sort is unchecked against measurements", "r²SCAN": 685.89, "RPBE": 685.97, "PBEsol": 686.02}, {"member": "bare Ru(0001)", "note": "1s of F in CF, bonded to C; its sort is unchecked against measurements", "r²SCAN": 685.41, "RPBE": 685.45, "PBEsol": 685.47}, {"member": "Ru(0001), with a quarter layer of O in hcp hollows (2×2)", "note": "1s of F in CF, bonded to C; its sort is unchecked against measurements", "r²SCAN": 685.69, "RPBE": 685.75, "PBEsol": 685.76}, {"member": "bare TiN(100)", "note": "1s of F in CF, bonded to C; its sort is unchecked against measurements", "r²SCAN": 685.53, "RPBE": 685.48, "PBEsol": 685.53}], "agreement": {"margin": 0.1, "all methods": {"on_each_member's_sign": {"agree": 4, "disagree": 0}, "on_each_pair's_order": {"agree": 5, "disagree": 0, "too_close_to_tell": 1}}, "RPBE against r²SCAN": {"on_each_member's_sign": {"agree": 4, "disagree": 0}, "on_each_pair's_order": {"agree": 5, "disagree": 0, "too_close_to_tell": 1}, "mean_difference": 0.0325, "mean_absolute_difference_as_percent_of_the_mean_size": 0.0, "mean_absolute_difference_in_changes_between_members_as_percent_of_their_mean_size": 25.6}, "PBEsol against r²SCAN": {"on_each_member's_sign": {"agree": 4, "disagree": 0}, "on_each_pair's_order": {"agree": 5, "disagree": 0, "too_close_to_tell": 1}, "mean_difference": 0.065, "mean_absolute_difference_as_percent_of_the_mean_size": 0.0, "mean_absolute_difference_in_changes_between_members_as_percent_of_their_mean_size": 25.0}}}, {"quantity": "shift from the substrate's own line, of a surface atom that the species has changed, in eV", "methods_and_checks": ["Plane-wave PAW DFT in VASP 6.6.1, as the difference of total energies with and without a core hole, corrected on a surface for the hole's periodic images. Each functional takes the same structure, which r²SCAN+rVV10 in our DFT code relaxed, mostly from a learned potential's proposal. Each element's binding energies are tied to one measured line, so the functionals' agreement on their size shows little, and it's their changes between members that test them. The runs have a frozen core, and on our test molecules r²SCAN's 2p shifts of Al, Si, P and S were on average 6 to 7% larger than all-electron PySCF's, by up to 0.6 eV, and some metals' were off by as large a share or more. A small shift whose initial- and final-state parts nearly cancel can be off by a larger one. A member with unlike atoms of an element gives the sort that its note names. Unless the quantity names an element, that atom can be of another element from one member to the next, as the one that binds comes first. Outside metals each face has its own zero, its vacuum level, so a change of binding energy between faces includes that of their potentials, and spectra wouldn't show it as it stands. Members can differ in their site and coverage, and their own records have the known errors."], "members": [{"member": "bare Cu(111)", "note": "2p3/2 of surface Cu bonded to 9 Cu, and to C of the species; its sort is unchecked against measurements", "r²SCAN": 0.18, "RPBE": 0.19, "PBEsol": 0.2}, {"member": "bare Ru(0001)", "note": "3d5/2 of surface Ru bonded to 9 Ru, and to C of the species; its sort is unchecked against measurements", "r²SCAN": -0.26, "RPBE": -0.26, "PBEsol": -0.26}, {"member": "Ru(0001), with a quarter layer of O in hcp hollows (2×2)", "note": "3d5/2 of surface Ru bonded to O and 9 Ru, and to C of the species; its sort is unchecked against measurements", "r²SCAN": 0.12, "RPBE": 0.11, "PBEsol": 0.1}, {"member": "bare TiN(100)", "note": "2p3/2 of surface Ti bonded to 5 N, and to C of the species; its sort is unchecked against measurements", "r²SCAN": 0.12, "RPBE": 0.07, "PBEsol": 0.05}], "agreement": {"margin": 0.1, "all methods": {"on_each_member's_sign": {"agree": 2, "disagree": 0, "too_close_to_tell": 2}, "on_each_pair's_order": {"agree": 3, "disagree": 0, "too_close_to_tell": 3}}, "RPBE against r²SCAN": {"on_each_member's_sign": {"agree": 3, "disagree": 0, "too_close_to_tell": 1}, "on_each_pair's_order": {"agree": 3, "disagree": 0, "too_close_to_tell": 3}, "mean_difference": -0.0125, "mean_absolute_difference_as_percent_of_the_mean_size": 10.3, "mean_absolute_difference_in_changes_between_members_as_percent_of_their_mean_size": 14.4}, "PBEsol against r²SCAN": {"on_each_member's_sign": {"agree": 2, "disagree": 0, "too_close_to_tell": 2}, "on_each_pair's_order": {"agree": 3, "disagree": 0, "too_close_to_tell": 3}, "mean_difference": -0.0175, "mean_absolute_difference_as_percent_of_the_mean_size": 16.2, "mean_absolute_difference_in_changes_between_members_as_percent_of_their_mean_size": 22.0}}}]}